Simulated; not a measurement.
{"formula": "MoMnFe", "space_group": "Imma", "property": "relaxed structure and formation energy", "method": {"name": "r²SCAN", "program": "dft", "known_error": "On magnetic metals in our tests, it missed measured formation enthalpies by 0.08 eV per atom and volumes by 2% on average. Its competing phases and elements may have used any of our builds. Put on one zero, their energies agreed within 0.13 meV per atom in nine of ten, but about one magnetic run in fifty ended in another state."}, "notes": ["A learned potential took the relaxation's first steps, and DFT finished it. No distortion of lower symmetry was looked for, except any that an order of spins or orbitals brings, so the crystal may be unstable against one.", "The hull is built from a list of measured and predicted phases of these elements, in the same method. Most of those were relaxed by a learned potential and then loosely by DFT, which in a few left the potential's cell as it was.", "In our tests the cohesive energies of 22 transition metals missed by 0.4 eV per atom on average, and a compound carries its elements' errors in proportion.", "The states at the Fermi level are averaged over about 0.1 eV.", "The formation energy is relative to bcc Mo, antiferromagnetic δ-Mn (lower in r²SCAN than its usual form) and ferromagnetic bcc Fe.", "Our list of phases has no other structure of this formula, so none was compared.", "r²SCAN puts the magnetic metals Cr, Fe and Co too low in energy beside many of their compounds, so one that has been made can seem unstable, most of all where that element is among its competing phases. In our tests, the formation energies of CoSb, Co₂P, Zr₂Co, HfCo₂, FeGe, FeSi and Cr₃Si lay about 0.1 to 0.2 eV per atom above measured ones, but those of Pt's alloys with Cr or Fe (CrPt₃, FePt, FePt₃ and Fe₃Pt) lay about as far below.", "r²SCAN can give a metal moments that are too large, or that the real one lacks, and can choose the wrong order."], "caution": "Some of these results are doubtful; see the notes after them.", "values": {"formation_energy_eV_per_atom": 0.172, "energy_above_hull_meV_per_atom": 172, "cohesive_energy_eV_per_atom": 4.34, "band_gap_eV": 0.0, "states_at_fermi_level_per_eV_per_atom": 0.89, "unenhanced_sommerfeld_coefficient_mJ_per_K2_per_mol_of_atoms": 2.09, "density_g_per_cm3": 8.96, "volume_Å3_per_atom": 12.77, "magnetic_order": "ferrimagnetic", "kind_of_order_is_decided_in_this_method": true, "net_moment_μB_per_formula_unit": 1.12, "dimensions_of_bonding": 3, "is_polar": false, "nearest_neighbours_Å": {"Fe–Fe": 2.36, "Mn–Mn": 2.37, "Mo–Mn": 2.78}, "neighbours": {"Mo": "6 Mn (4 at 2.78 and 2 at 2.82 Å), 6 Fe (4 at 2.78 and 2 at 2.83 Å) and 4 Mo (2 at 2.91 and 2 at 2.93 Å)", "Mn": "2 Mn at 2.37 Å, 4 Fe at 2.39 Å and 6 Mo (4 at 2.78 and 2 at 2.82 Å) [icosahedron]", "Fe": "2 Fe at 2.36 Å, 4 Mn at 2.39 Å and 6 Mo (4 at 2.78 and 2 at 2.83 Å) [icosahedron]"}, "lowest_mixture_of_other_formulas": [{"formula": "Fe", "share_of_atoms": 0.333}, {"formula": "Mn", "share_of_atoms": 0.333}, {"formula": "Mo", "share_of_atoms": 0.333}], "energy_above_that_mixture_meV_per_atom": 172}, "structure": {"cell": {"a": 4.741, "b": 4.729, "c": 6.834}, "sites": [["Mo", "4e", 0, 0.25, 0.6241], ["Mn", "4c", 0.25, 0.25, 0.25], ["Fe", "4a", 0, 0, 0]], "relaxed_in": "r²SCAN", "before_relaxation": {"source": "a calculated one from the Alexandria database", "space_group": "Imma", "cell": {"a": 4.672, "b": 4.728, "c": 6.69}, "sites": [["Mo", "4e", 0, 0.25, 0.6258], ["Mn", "4c", 0.25, 0.25, 0.25], ["Fe", "4a", 0, 0, 0]]}}, "notes_on_the_results": {"notes": ["In its magnetic order, a distortion strains the crystal by up to 1.1% and shifts atoms by up to 0.01 Å, which is averaged out in the structure that is given."]}, "run_times": {"relaxation_and_ground_state": ["The learned potential PET-OMat, first guess at the structure, which DFT may not use (6 atoms): 7 s on 4 vCPUs (Intel Xeon).", "r²SCAN single point, 14 runs (6 atoms): from 6 s (5×5×5 k-mesh, spin-polarised) to 51 s (1,152 k-points, spin-polarised) on 4 vCPUs (Intel Xeon), summing to 5.3 min.", "r²SCAN single point, 16 runs (spin-polarised): from 9 s (6 atoms, 8×8×8 k-mesh, light settings) to 61 s (6 atoms, 1,152 k-points) on 16 vCPUs, summing to 4.7 min.", "r²SCAN relaxation, 7 runs (spin-polarised): from 10 s (6 atoms, 8×8×8 k-mesh, 7 steps) to 2.6 min (12 atoms, 240 k-points, 8 steps) on 16 vCPUs, summing to 5.2 min.", "r²SCAN single point (6 atoms, 8×8×8 k-mesh, spin-polarised, light settings): 67 s on 4 vCPUs (Intel Xeon).", "r²SCAN single point with band energies (6 atoms, 1,152 k-points, bands at 744 k-points, spin-polarised): 32 s on 16 vCPUs (AMD EPYC).", "Together these used 3.2 vCPU-hours."]}}